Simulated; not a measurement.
{"formula": "YAgSnS3", "space_group": "Pnma", "property": "Mössbauer parameters", "of": {"nucleus": "119Sn"}, "method": {"name": "r²SCAN", "program": "dft", "known_error": "In our tests its isomer shifts missed 27 measured ones by 0.12 mm/s on average, and its splittings were typically a quarter off, and too large for tin(II)."}, "notes": ["The parameters are for atoms at rest. Velocities are for the γ ray of 23.87 keV. The splitting has the sign of eQVzz, for the excited level's tabulated quadrupole moment Q of −132 mb (Stone, IAEA, INDC(NDS)-0833, 2021).", "The isomer shift is against CaSnO₃ or SnO₂, from the density at the nucleus by a straight line that is fitted to the measured shifts of 27 sites. How well it ranks similar crystals hasn't been tested.", "Spin–orbit coupling is left out, which can move the gradients at and beside Sn. In our tests it moved some heavy elements' by next to nothing, and Bi's in Bi₂Se₃ by over half.", "The remaining notes are on the crystal's structure and ground state.", "r²SCAN puts Cu's and Ag's filled d levels too high, so such a compound's gap is typically 0.6 to 1.1 eV too narrow, and can close."], "structure": {"cell": {"a": 11.89, "b": 3.917, "c": 12.426}, "sites": [["Ag", "4c", 0.1962, 0.25, 0.1043], ["Y", "4c", 0.4881, 0.25, 0.8498], ["Sn", "4c", 0.3314, 0.25, 0.4135], ["S", "4c", 0.0153, 0.25, 0.1938], ["S", "4c", 0.252, 0.25, 0.7967], ["S", "4c", 0.3926, 0.25, 0.05]], "relaxed_in": "r²SCAN", "starting_structure": "a calculated one from the Open Quantum Materials Database"}, "values": {"sites": {"Sn": {"isomer_shift_mm_per_s": 2.95, "quadrupole_splitting_mm_per_s": 1.25, "Vzz_1e21_V_per_m2": -14.8, "asymmetry": 0.36, "Vzz_axis": "along c"}}}, "ground_state": {"method": "r²SCAN", "program": "dft", "energy_above_hull_meV_per_atom": 49, "magnetic_order": "none"}, "notes_on_the_results": {"notes": ["By Löwdin's projections, Sn's valence shell holds 1.73 s and 1.91 p electrons, of which the p orbital along the axis of Vzz holds 0.81 electrons, and the two across it 0.55 each on average. These counts move charge from anions to cations, so they compare only between sites with like neighbours, and to about 0.03 electron. In our tests such counts followed large changes of a gradient, but not always those of about 10%. In a few test crystals an s electron was worth about +3.6 mm/s of shift, and a p electron −0.4."]}, "run_times": {"this_property": ["r²SCAN single point with electric field gradients (24 atoms, 84 k-points): 14 s on 16 vCPUs (AMD EPYC).", "r²SCAN single point (24 atoms, 84 k-points): 19 s on 16 vCPUs (AMD EPYC).", "Together these used 8.8 vCPU-minutes."]}}